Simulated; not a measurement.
{"formula": "K3B6O10Cl", "space_group": "R3m", "property": "relaxed structure and ground state", "method": {"name": "RPBE", "program": "dft", "in_general": "The crystal is relaxed with density functional theory in a plane-wave PAW code, using RPBE, a GGA functional, with spin. DFT starts from a learned potential's guess (PET-MAD or PET-OMat) where that lies near the starting structure, and from the starting structure too where the guess goes far. A few collinear magnetic orders are tried wherever a moment survives, and the relaxation keeps the starting symmetry unless such an order lowers it. All this is at 0 K, for perfectly ordered crystals, without zero-point energy, spin–orbit coupling, a Hubbard U or long-range dispersion forces."}, "structure": {"cell": {"a": 10.272, "c": 9.284}, "sites": [["K", "9b", 0.1553, 0.8447, 0], ["B", "9b", 0.1483, 0.8517, 0.5527], ["B", "9b", 0.2455, 0.7545, 0.3374], ["O", "3a", 0, 0, 0.6701], ["O", "9b", 0.2186, 0.7814, 0.4871], ["O", "18c", 0.1018, 0.4343, 0.2582], ["Cl", "3a", 0, 0, 0.197]], "relaxed_in": "RPBE", "starting_structure": "a measured one from the Crystallography Open Database", "before_relaxation": {"space_group": "R3m", "cell": {"a": 10.062, "c": 8.836}, "sites": [["K", "9b", 0.1538, 0.8462, 0], ["B", "9b", 0.1508, 0.8492, 0.5546], ["B", "9b", 0.2459, 0.7541, 0.336], ["O", "3a", 0, 0, 0.6602], ["O", "9b", 0.2232, 0.7768, 0.4936], ["O", "18c", 0.0991, 0.4316, 0.2577], ["Cl", "3a", 0, 0, 0.2112]]}}, "values": {"volume_Å3_per_atom": 14.14, "density_g_per_cm3": 2.22, "formation_energy_eV_per_atom": -2.251, "band_gap_eV": 5.52, "least_direct_gap_eV": 5.52, "magnetic_order": "none"}, "measured": ["Measured at an unlisted temperature: a = 10.062 Å and c = 8.836 Å (Wu et al., Journal of the American Chemical Society, 2011; COD 4106144). The relaxed volume is 9.5% larger. In the measured cell, the relaxed fractional coordinates put every atom within 0.12 Å of its measured place."], "notes_on_the_results": {"notes": ["Relaxed K₃B₆O₁₀Cl: space group R3m, 20 atoms in the primitive cell, 14.14 Å³ per atom, 2.22 g/cm³", "Neighbours: K has 6 O (2 at 2.85, 2 at 2.89 and 2 at 2.99 Å) and 2 Cl at 3.31 and 3.41 Å. B1 has 3 O (2 at 1.38 and 1 at 1.39 Å). B2 has 4 O (1 at 1.47, 2 at 1.48 and 1 at 1.56 Å). O1 has 3 B at 1.56 Å. O2 and O3 have 2 B at 1.38 to 1.48 Å (126 to 135° apart) and 2 K at 2.85 to 2.99 Å. Cl has 6 K (3 at 3.31 and 3 at 3.41 Å). The shortest K–B distance is 3.24 Å.", "Formation energy: −2.251 eV per atom, from bcc K (space group Im-3m), α-rhombohedral B (space group R-3m), O₂ molecules and Cl₂ molecules.", "Magnetism: no moments survive from a start with parallel spins.", "Band gap (RPBE): 5.52 eV, direct, at Γ."]}, "run_times": {"this_calculation": ["RPBE single point, 2 runs (20 atoms): 10 s (54 k-points, spin-polarised) and 11 s (175 k-points) on 4 vCPUs (AMD EPYC).", "RPBE relaxation (20 atoms, 54 k-points, 9 steps): 14 s on 4 vCPUs (AMD EPYC).", "RPBE single point with band energies, 2 runs (20 atoms, 54 k-points): 7 s (bands at 3 k-points) and 11 s (bands at 39 k-points) on 4 vCPUs (AMD EPYC).", "Together these used 3.5 vCPU-minutes."]}}